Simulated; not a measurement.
{"series": "Capture at the levels of Sn_Hf in monoclinic HfO₂", "what_changes": "the charge", "about": "These values are gathered from the members' own records, and the series may have further members that aren't given here. A pair of members is compared in the methods that have both. The methods disagree on it if two put it in opposite orders, each by more than any stated margin, and it's otherwise too close to tell if one is within that margin. Signs are counted likewise. A percentage is null where the mean size is within the margin. Agreement between methods doesn't show that they're right.", "quantities": [{"quantity": "the level above the valence band, in eV", "methods_and_checks": ["DFT, in supercells of 120 to 224 sites, with the screened hybrid HSE06, r²SCAN with 1/ε∞ of exact exchange (DD-r²SCAN), the middle-range hybrid HISS and plain r²SCAN. Each has its own band edges and its own curves, along the line between the two charges' minima. A small v is a vacancy. HSE06's levels passed their lab check, missing 55 measured ones, mostly in Si, Ge and GaN, by 0.13 eV on average (10% of the gap), while HISS's and r²SCAN's failed it. HSE06's differences within a host missed by 0.14 eV, nearly their own mean size, its only three in oxides were about 0.4 eV too shallow, and no gate oxide or silicon nitride was checked."], "members": [{"member": "(+1/0)", "note": "Its own record has further notes.", "HSE06": 0.18, "DD-r²SCAN": 0.65, "HISS": 0.67}, {"member": "(0/-1)", "note": "-1 is never the stable charge.", "HSE06": 4.79, "DD-r²SCAN": 5.36, "HISS": 5.56, "r²SCAN": 4.01}, {"member": "(-1/-2)", "note": "-1 is never the stable charge.", "HSE06": 4.34, "DD-r²SCAN": 4.89, "HISS": 5.04, "r²SCAN": 3.63}], "agreement": {"margin": 0.03, "all methods": {"on_each_member's_sign": {"agree": 3, "disagree": 0}, "on_each_pair's_order": {"agree": 3, "disagree": 0}}, "DD-r²SCAN against HSE06": {"on_each_member's_sign": {"agree": 3, "disagree": 0}, "on_each_pair's_order": {"agree": 3, "disagree": 0}, "mean_difference": 0.53, "mean_absolute_difference_as_percent_of_the_mean_size": 17.1, "mean_absolute_difference_in_changes_between_members_as_percent_of_their_mean_size": 2.2}, "HISS against HSE06": {"on_each_member's_sign": {"agree": 3, "disagree": 0}, "on_each_pair's_order": {"agree": 3, "disagree": 0}, "mean_difference": 0.653, "mean_absolute_difference_as_percent_of_the_mean_size": 21.1, "mean_absolute_difference_in_changes_between_members_as_percent_of_their_mean_size": 6.1}, "r²SCAN against HSE06": {"on_each_member's_sign": {"disagree": 0}, "on_each_pair's_order": {"disagree": 0}, "mean_difference": -0.745, "mean_absolute_difference_as_percent_of_the_mean_size": 16.3, "mean_absolute_difference_in_changes_between_members_as_percent_of_their_mean_size": 15.6}}}, {"quantity": "the mean of the two charges' relaxation energies, in eV", "methods_and_checks": ["DFT, in supercells of 120 to 224 sites, with the screened hybrid HSE06, r²SCAN with 1/ε∞ of exact exchange (DD-r²SCAN), the middle-range hybrid HISS and plain r²SCAN. Each has its own band edges and its own curves, along the line between the two charges' minima. A small v is a vacancy. These missed their lab check: 20 in HSE06, mostly in GaN, were too large by 0.17 eV on average (53% of their mean), as an offset and not a factor, though changes within a host were good to 28%."], "members": [{"member": "(+1/0)", "note": "Its own record has further notes. HSE06's, DD-r²SCAN's and HISS's rest on an extended curve.", "HSE06": 1.05, "DD-r²SCAN": 1.25, "HISS": 1.36}, {"member": "(0/-1)", "note": "-1 is never the stable charge. HSE06's, DD-r²SCAN's, HISS's and r²SCAN's rest on an extended curve.", "HSE06": 1.23, "DD-r²SCAN": 1.32, "HISS": 1.42, "r²SCAN": 1.06}, {"member": "(-1/-2)", "note": "-1 is never the stable charge.", "HSE06": 1.14, "DD-r²SCAN": 1.2, "HISS": 1.27, "r²SCAN": 1.04}], "agreement": {"margin": 0.03, "all methods": {"on_each_member's_sign": {"agree": 3, "disagree": 0}}, "DD-r²SCAN against HSE06": {"on_each_member's_sign": {"agree": 3, "disagree": 0}, "mean_difference": 0.117, "mean_absolute_difference_as_percent_of_the_mean_size": 10.2, "mean_absolute_difference_in_changes_between_members_as_percent_of_their_mean_size": 77.8}, "HISS against HSE06": {"on_each_member's_sign": {"agree": 3, "disagree": 0}, "mean_difference": 0.21, "mean_absolute_difference_as_percent_of_the_mean_size": 18.4, "mean_absolute_difference_in_changes_between_members_as_percent_of_their_mean_size": 100.0}, "r²SCAN against HSE06": {"on_each_member's_sign": {"disagree": 0}, "on_each_pair's_order": {"agree": 0, "disagree": 0}, "mean_difference": -0.135, "mean_absolute_difference_as_percent_of_the_mean_size": 11.4, "mean_absolute_difference_in_changes_between_members_as_percent_of_their_mean_size": 77.8}}}, {"quantity": "the classical barrier to capturing an electron, in eV, where the level is in the gap and the curves give one under 2.5", "methods_and_checks": ["DFT, in supercells of 120 to 224 sites, with the screened hybrid HSE06, r²SCAN with 1/ε∞ of exact exchange (DD-r²SCAN), the middle-range hybrid HISS and plain r²SCAN. Each has its own band edges and its own curves, along the line between the two charges' minima. A small v is a vacancy. These missed their lab check: half of 16 in HSE06 were 0.12 to 2.3 eV where the measured activation energy is under 0.09, so a high one doesn't show that the real capture is slow."], "members": [{"member": "(+1/0)", "note": "Its own record has further notes. HSE06's is over 2.5."}, {"member": "(0/-1)", "note": "-1 is never the stable charge. HSE06's, DD-r²SCAN's, HISS's and r²SCAN's rest on an extended curve.", "HSE06": 0.01, "DD-r²SCAN": 0.0, "HISS": 0.02, "r²SCAN": 0.04}, {"member": "(-1/-2)", "note": "-1 is never the stable charge.", "HSE06": 0.02, "DD-r²SCAN": 0.08, "HISS": 0.02, "r²SCAN": 0.0}], "agreement": {"margin": 0.03, "all methods": {"on_each_member's_sign": {"agree": 0, "disagree": 0}, "on_each_pair's_order": {"agree": 0}}, "DD-r²SCAN against HSE06": {"on_each_member's_sign": {"agree": 0, "disagree": 0}, "on_each_pair's_order": {"agree": 0, "disagree": 0}, "mean_difference": 0.025, "mean_absolute_difference_as_percent_of_the_mean_size": null, "mean_absolute_difference_in_changes_between_members_as_percent_of_their_mean_size": null}, "HISS against HSE06": {"on_each_member's_sign": {"agree": 0, "disagree": 0}, "on_each_pair's_order": {"agree": 0, "disagree": 0}, "mean_difference": 0.005, "mean_absolute_difference_as_percent_of_the_mean_size": null, "mean_absolute_difference_in_changes_between_members_as_percent_of_their_mean_size": null}, "r²SCAN against HSE06": {"on_each_member's_sign": {"agree": 0, "disagree": 0}, "on_each_pair's_order": {"agree": 0, "disagree": 0}, "mean_difference": 0.005, "mean_absolute_difference_as_percent_of_the_mean_size": null, "mean_absolute_difference_in_changes_between_members_as_percent_of_their_mean_size": null}}}, {"quantity": "the classical barrier to capturing a hole, in eV, where the level is in the gap and the curves give one under 2.5", "methods_and_checks": ["DFT, in supercells of 120 to 224 sites, with the screened hybrid HSE06, r²SCAN with 1/ε∞ of exact exchange (DD-r²SCAN), the middle-range hybrid HISS and plain r²SCAN. Each has its own band edges and its own curves, along the line between the two charges' minima. A small v is a vacancy. These missed their lab check: half of 16 in HSE06 were 0.12 to 2.3 eV where the measured activation energy is under 0.09, so a high one doesn't show that the real capture is slow."], "members": [{"member": "(+1/0)", "note": "Its own record has further notes. HSE06's and DD-r²SCAN's rest on an extended curve.", "DD-r²SCAN": 0.06, "HISS": 0.09}, {"member": "(0/-1)", "note": "-1 is never the stable charge. HSE06's is over 2.5."}, {"member": "(-1/-2)", "note": "-1 is never the stable charge. HSE06's is over 2.5."}]}]}